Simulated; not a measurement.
{"material": "amorphous Al₇₇Si₂₃ oxide", "family": "silicate glasses and oxynitrides", "design": {"base": "Al", "second": "Si", "second_percent": 23, "third": null, "third_percent": 0, "fourth": null, "fourth_percent": 0, "nitrogen": 0}, "nominal_atomic_percent": {"Al": 29.45, "O": 61.76, "Si": 8.8}, "method": "One cell of this glass, which learned potentials quenched from the melt and DFT then relaxed. One cell's values scatter about the glass's. Springs kept the hot anions from pairing. So fast a quench leaves more disorder than a real glass has, and the composition may really crystallise or unmix. VASP then calculated the cells in r²SCAN+rVV10 at one k-point, without spin. A learned potential proposes how the ions follow a strain or a field, and directions in which it slides are pinned. That can leave one cell's modulus a fifth too high. The moduli are Voigt's averages, an upper bound. Neighbours are counted within 1.32 times the cation's usual distance to its three nearest anions, and their means are over the cations. The mean bond length averages each kind of bond's median. The formation energy is from the elements' crystals and molecules, with no correction. The electrons' responses are plain r²SCAN's. The spectrum is of independent electrons on a finer mesh, with the empty bands raised by HSE06's shift. Tauc's line is fitted where α is 30,000 to 200,000 per cm, and no gap is given where it ends well below the cells' lowest transitions. The index is at 633 nm, from ε∞ in a finite field, with that spectrum's dispersion.", "check_against_measurements": {"summary": "Against measurements on dense films and bulk glasses of oxides and oxynitrides, this method's mean error, and its root-mean-square error in a change, were: density 1% low and 5% (45 cases); Young's modulus 18% low and 21% (29 cases); index 1% high and 3% (34 cases); dielectric constant κ 3% low and 37% (76 cases); Tauc gap 13% low and 23% (31 cases, and 1 with no value). Over amorphous materials of all sorts, they were 1% high and 2% for 50 bond lengths, and 1% high and 13% for 53 coordination numbers. No formation energy or thermal conductivity was compared.", "properties": {"density": {"bar": "met", "least_change_taken_as_resolved": "12%"}, "Young's modulus": {"bar": "missed, with an error in a change of 21% (23% among films), against a bar of 11% and 64% for predicting no change", "least_change_taken_as_resolved": "26%"}, "refractive index": {"bar": "missed, with an error in a change of 4.1% among films, against a bar of 3.5% and 19% for predicting no change", "least_change_taken_as_resolved": "7%"}, "dielectric constant κ": {"bar": "missed, with an error in a change of 37% (45% among films), against a bar of 15% and 90% for predicting no change", "least_change_taken_as_resolved": "45%"}, "Tauc gap": {"bar": "missed, with an error in a change of 23%, against a bar of 9% and 39% for predicting no change", "least_change_taken_as_resolved": "26%"}, "mean bond length": {"bar": "missed, with an error in a change of 2.7% among films, against a bar of 2% and 22% for predicting no change", "least_change_taken_as_resolved": "4%"}, "mean coordination number": {"bar": "missed, with an error in a change of 13% (15% among films), against a bar of 10% and 69% for predicting no change", "least_change_taken_as_resolved": "17%"}}}, "atoms_in_the_cell": {"Al": 30, "O": 63, "Si": 9}, "density_g_per_cm3": 2.853, "youngs_modulus_gpa": 114.313, "mean_coordination": 4.359, "mean_bond_length_angstrom": 1.765, "formation_energy_ev_per_atom": -3.139, "bulk_modulus_gpa": 78.363, "shear_modulus_gpa": 45.475, "failures": [], "structure_from_the_learned_potential": {"cubic_cell_side_angstrom": 10.649, "positions_angstrom": {"Al": [[1.564, 5.743, 8.415], [1.987, 7.594, 5.606], [2.928, 9.426, 10.547], [7.424, 8.701, 3.634], [8.597, 8.969, 8.114], [6.562, 1.699, 8.954], [3.882, 5.06, 5.147], [10.518, 2.439, 2.243], [0.296, 10.321, 0.784], [8.343, 4.466, 1.389], [7.71, 1.133, 6.751], [0.801, 4.736, 5.616], [9.794, 0.917, 8.933], [5.496, 8.967, 9.567], [4.871, 7.748, 4.337], [1.192, 9.748, 8.157], [1.523, 6.631, 0.715], [10.484, 8.195, 2.748], [3.724, 4.467, 1.958], [4.603, 2.647, 6.904], [3.212, 3.446, 9.731], [5.66, 0.171, 0.855], [2.274, 9.312, 3.432], [8.893, 6.032, 4.156], [6.024, 5.747, 2.868], [1.78, 2.444, 7.687], [4.457, 7.747, 1.475], [3.655, 8.047, 7.622], [2.414, 2.618, 4.29], [0.619, 4.963, 2.583]], "O": [[2.102, 5.192, 1.615], [5.354, 1.546, 1.774], [10.527, 5.332, 4.214], [7.667, 2.87, 1.383], [9.429, 0.327, 10.571], [1.028, 9.577, 2.236], [1.233, 9.76, 9.973], [4.888, 9.281, 0.661], [4.541, 6.067, 1.916], [7.434, 9.959, 6.994], [6.275, 8.53, 5.147], [5.168, 7.268, 10.225], [9.585, 8.989, 1.238], [5.54, 4.005, 2.418], [7.003, 2.156, 3.765], [1.125, 8.074, 4.176], [7.754, 5.332, 0.025], [3.445, 6.414, 8.325], [2.483, 10.12, 4.931], [6.127, 1.806, 7.181], [0.513, 1.812, 8.65], [7.817, 5.367, 2.895], [3.814, 8.509, 3.121], [0.891, 1.414, 1.162], [3.593, 2.34, 8.37], [6.075, 5.596, 8.547], [8.962, 7.784, 3.704], [0.958, 6.541, 9.762], [1.768, 8.259, 7.278], [7.762, 9.04, 9.702], [4.718, 10.28, 6.423], [4.152, 4.8, 10.233], [8.465, 5.708, 5.781], [3.093, 2.937, 0.837], [8.238, 1.408, 8.4], [0.998, 3.251, 3.32], [1.47, 3.118, 5.963], [10.046, 9.988, 8.042], [3.184, 0.348, 0.624], [5.875, 0.288, 9.718], [3.618, 1.781, 5.612], [8.504, 4.741, 8.231], [2.17, 0.384, 7.284], [6.549, 3.284, 9.516], [8.767, 1.554, 5.516], [2.232, 5.809, 5.575], [7.232, 10.17, 1.384], [10.029, 4.045, 1.634], [6.216, 7.677, 2.814], [0.214, 6.686, 1.939], [8.954, 7.378, 7.711], [4.473, 4.26, 6.504], [3.692, 9.197, 8.98], [2.75, 7.899, 0.788], [5.172, 6.017, 4.443], [0.146, 5.527, 7.121], [3.767, 7.839, 5.806], [1.894, 4.047, 8.682], [9.483, 1.307, 2.96], [2.744, 1.349, 3.059], [7.779, 10.307, 4.045], [3.367, 4.041, 3.786], [5.616, 8.334, 7.793]], "Si": [[8.398, 9.736, 0.412], [9.109, 5.863, 7.235], [8.289, 1.172, 4.012], [3.248, 0.252, 6.051], [2.55, 1.519, 1.481], [6.398, 2.62, 2.326], [7.243, 4.72, 9.277], [5.998, 9.29, 6.544], [4.729, 5.995, 9.333]]}}, "structure_relaxed_by_dft": {"cubic_cell_side_angstrom": 10.641, "positions_angstrom": {"Al": [[1.559, 5.73, 8.416], [1.984, 7.589, 5.602], [2.935, 9.422, 10.537], [7.416, 8.699, 3.634], [8.59, 8.966, 8.105], [6.552, 1.699, 8.945], [3.889, 5.057, 5.146], [10.511, 2.434, 2.231], [0.295, 10.308, 0.786], [8.338, 4.468, 1.382], [7.71, 1.132, 6.748], [0.806, 4.733, 5.608], [9.787, 0.928, 8.939], [5.502, 8.964, 9.556], [4.867, 7.745, 4.33], [1.189, 9.752, 8.154], [1.516, 6.627, 0.714], [10.472, 8.185, 2.752], [3.72, 4.464, 1.954], [4.605, 2.642, 6.896], [3.215, 3.436, 9.723], [5.638, 0.172, 0.854], [2.266, 9.3, 3.429], [8.884, 6.025, 4.161], [6.02, 5.747, 2.86], [1.779, 2.435, 7.677], [4.457, 7.736, 1.466], [3.649, 8.046, 7.613], [2.41, 2.616, 4.286], [0.616, 4.955, 2.578]], "O": [[2.098, 5.186, 1.611], [5.344, 1.54, 1.789], [10.517, 5.322, 4.21], [7.657, 2.871, 1.376], [9.42, 0.32, 10.57], [1.024, 9.567, 2.236], [1.238, 9.754, 9.966], [4.874, 9.272, 0.656], [4.535, 6.061, 1.911], [7.431, 9.954, 6.991], [6.271, 8.523, 5.141], [5.172, 7.263, 10.219], [9.573, 8.974, 1.243], [5.535, 4.006, 2.415], [7.001, 2.166, 3.772], [1.12, 8.057, 4.17], [7.728, 5.343, 0.034], [3.435, 6.413, 8.321], [2.476, 10.107, 4.924], [6.126, 1.804, 7.171], [0.523, 1.814, 8.665], [7.814, 5.363, 2.892], [3.806, 8.495, 3.114], [0.894, 1.406, 1.161], [3.598, 2.329, 8.36], [6.074, 5.6, 8.527], [8.952, 7.776, 3.709], [0.943, 6.528, 9.757], [1.767, 8.267, 7.269], [7.746, 9.033, 9.692], [4.714, 10.273, 6.417], [4.157, 4.791, 10.221], [8.448, 5.693, 5.783], [3.097, 2.938, 0.839], [8.228, 1.403, 8.402], [0.997, 3.244, 3.311], [1.473, 3.114, 5.958], [10.037, 9.99, 8.045], [3.196, 0.354, 0.613], [5.87, 0.285, 9.709], [3.615, 1.783, 5.605], [8.513, 4.735, 8.243], [2.159, 0.393, 7.276], [6.537, 3.286, 9.505], [8.777, 1.557, 5.518], [2.24, 5.803, 5.566], [7.213, 10.165, 1.388], [10.024, 4.037, 1.613], [6.209, 7.677, 2.804], [0.209, 6.677, 1.939], [8.95, 7.374, 7.702], [4.483, 4.256, 6.5], [3.694, 9.194, 8.968], [2.748, 7.888, 0.778], [5.175, 6.015, 4.441], [0.15, 5.526, 7.112], [3.766, 7.836, 5.801], [1.904, 4.041, 8.67], [9.474, 1.302, 2.95], [2.746, 1.346, 3.061], [7.758, 10.305, 4.055], [3.367, 4.04, 3.784], [5.615, 8.322, 7.788]], "Si": [[8.383, 9.722, 0.419], [9.106, 5.856, 7.235], [8.287, 1.172, 4.014], [3.241, 0.252, 6.043], [2.554, 1.517, 1.48], [6.391, 2.62, 2.329], [7.236, 4.723, 9.269], [5.994, 9.282, 6.54], [4.726, 5.991, 9.322]]}}, "run_times": ["melt and quench on the learned potential PET-MAD-S 1.6 (with VASP's single points, to correct its pressure), 3 runs (102 atoms): 2,771 to 3,004 s each on 4 vCPUs (Intel Xeon).", "r²SCAN+rVV10 relaxation in VASP, 6 runs (102 atoms): 172 to 324 s each on 16 vCPUs (AMD EPYC, Intel Xeon).", "r²SCAN response to a field in VASP, 4 runs (102 atoms): 372 to 565 s each on 16 vCPUs (AMD EPYC, Intel Xeon).", "r²SCAN+rVV10 force constants in VASP, 4 runs (102 atoms): 400 to 535 s each on 16 vCPUs (AMD EPYC, Intel Xeon).", "r²SCAN+rVV10 elastic constants in VASP, 6 runs (102 atoms): 483 to 1,765 s each on 16 vCPUs (AMD EPYC, Intel Xeon).", "HSE06 levels in VASP, 4 runs (102 atoms): 85 to 141 s each on 16 vCPUs (AMD EPYC, Intel Xeon).", "r²SCAN optical spectrum in VASP, 4 runs (102 atoms): 399 to 533 s each on 16 vCPUs (AMD EPYC, Intel Xeon).", "melt and quench on the learned potential PET-MAD-S 1.6, 3 runs (102 atoms): 2,827 to 3,025 s each on 4 vCPUs (Intel Xeon)."]}